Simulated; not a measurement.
{"formula": "Ba2CaPdO6", "space_group": "Fm-3m", "property": "magnetic ordering temperature, exchange couplings and magnons", "method": {"name": "r²SCAN linear response, with a classical Monte Carlo", "program": "The DFT code and UppASD 6.0.2"}, "notes": ["These values belong to the calculated collinear order, which may well not be the real one, and another order would have others.", "The spins are turned slightly, with all the electrons free to relax, and the energy is mapped on E = −Σ J e·e over pairs of unit vectors, so a positive J favours parallel spins.", "The Curie–Weiss temperature is much rougher than an ordering temperature, and can have the wrong sign where couplings compete.", "A coupling's neighbours are the number of such pairs that an atom of its first site has, on average.", "The remaining notes are on the crystal's structure and ground state.", "Without a U, r²SCAN can turn an insulating oxide or halide with moments into a metal.", "r²SCAN can give a metal moments that are too large, or that the real one lacks, and can choose the wrong order."], "caution": "Some of these results are doubtful; see the notes after them.", "values": {"curie_temperature_K": 337, "mean_field_temperature_K": 408, "curie_weiss_temperature_K": 408, "model_keeps_the_order": true, "magnon_bandwidth_meV": 135, "spin_wave_stiffness_meV_Å2": 759, "exchange_stiffness_pJ_per_m": 4.2, "mean_spins_with_what_they_induce_μB": {"Pd": 2.0}, "chief_couplings": [{"pair": "Pd–Pd", "distance_Å": 5.91, "neighbours": 12, "J_meV": 7.85}, {"pair": "Pd–Pd", "distance_Å": 8.36, "neighbours": 6, "J_meV": 0.5}, {"pair": "Pd–Pd", "distance_Å": 10.24, "neighbours": 24, "J_meV": 0.22}]}, "structure": {"cell": {"a": 8.362}, "sites": [["Ba", "8c", 0.25, 0.25, 0.25], ["Ca", "4a", 0, 0, 0], ["Pd", "4b", 0.5, 0.5, 0.5], ["O", "24e", 0.2674, 0, 0]], "relaxed_in": "r²SCAN", "starting_structure": "a calculated one from the Open Quantum Materials Database"}, "ground_state": {"method": "r²SCAN", "program": "dft", "energy_above_hull_meV_per_atom": 91, "magnetic_order": "ferromagnetic"}, "notes_on_the_results": {"notes": ["An oxide or a halide without a gap is often a false metal, whose couplings can be far from the real crystal's.", "In this calculation it is a metal. The moment on O (0.23 μB) counts as induced, and not as a spin. Induced moments are by Hirshfeld's partitioning.", "All of one atom's couplings add up to: Pd +105 meV. The model fades them out between 12 and 24 Å, and each sum is of the faded ones, though the chief couplings are given whole.", "In the model this order is stable against every small turn, so no spiral, canting or other order lies lower.", "The magnons are from linear spin-wave theory without anisotropy. The higher magnons would be broadened by the electrons' spin flips.", "The response is on a k-mesh of 350 points, with a smearing of 0.1 eV.", "A metal's distant couplings converge slowly. In our test on 142 metals of up to 16 atoms, by the force theorem, a k-mesh 1.5 times as fine, with the couplings faded out by 36 Å, changed the mean-field temperature by a median 1%. It changed those stiffnesses and magnon speeds that we would give as values by a median 3%, and one in ten by over 14%, and it reversed the order's stability against small turns in 9 of the metals.", "The remaining notes are on the crystal's structure and ground state.", "The crystal's relaxation began in space group P2_1/c with 20 atoms in the primitive cell, and ended within 0.03 Å of the higher symmetry of space group Fm-3m."]}, "run_times": {"this_property": ["r²SCAN single point (20 atoms, 60 k-points, spin-polarised, light settings): 16 s on 16 vCPUs (Intel Xeon).", "r²SCAN single point with exchange couplings (20 atoms, 350 k-points, spin-polarised): 13 min on 16 vCPUs (Intel Xeon).", "UppASD, classical Heisenberg Monte Carlo temperature scan with the model's ground state and spin waves (2 spins and 380 couplings per cell, supercells of some thousands of spins): 3.1 min on 2 vCPUs (AMD EPYC).", "Together these used 3.6 vCPU-hours."]}}